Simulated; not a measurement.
{"formula": "La3O4At", "space_group": "P4/mmm", "property": "spin–orbit splittings at the band edges", "method": {"name": "r²SCAN with spin–orbit coupling", "program": "dft", "known_error": "In our tests on 11 semiconductors with no atom heavier than tellurium, r²SCAN's split-off energies were typically 5% under the measured ones (in Carrier and Wei, arXiv:cond-mat/0403409), while its gaps are usually too narrow, and its spin splittings have had only one test against measurement (Sakano et al., arXiv:1205.3005)."}, "notes": ["The bands, and so the gap, were made self-consistent with spin–orbit coupling, with no atom moved.", "The crystal has an inversion, which with time reversal keeps every level twofold, so no band's spins are split.", "The remaining notes are on the crystal's structure and ground state.", "Nearly all the compounds of At from which the hull is built are copies of like elements' compounds, so a missing competing phase is likelier than usual.", "Spin–orbit coupling, left out unless a result names it, is strong in At. In our r²SCAN tests it raised four astatides' formation energies by 0.2 eV per At atom, lowered KAtF₄'s by as much, and narrowed the astatides' gaps by up to 0.9 eV.", "The gap in r²SCAN is typically 20 to 30% too narrow, by our tests.", "With spin–orbit coupling a gap in r²SCAN is usually too narrow, so it needn't be nearer the real one than the gap without."], "values": {"r²SCAN_gap_without_the_coupling_eV": 3.35, "r²SCAN_gap_with_the_coupling_eV": 2.79, "valence_top_at": "Z", "conduction_bottom_at": "M", "valence_spin_splitting_meV": 0, "valence_spin_splitting_coefficient_α_eV_Å": 0, "conduction_spin_splitting_meV": 0, "conduction_spin_splitting_coefficient_α_eV_Å": 0}, "structure": {"cell": {"a": 4.161, "c": 9.948}, "sites": [["La", "1a", 0, 0, 0], ["La", "2h", 0.5, 0.5, 0.2487], ["O", "4i", 0, 0.5, 0.1481], ["At", "1b", 0, 0, 0.5]], "relaxed_in": "r²SCAN", "starting_structure": "a guess, made by putting other elements into another crystal's structure, with its cell estimated from like compounds, by learned potentials and a fit to DFT's volumes"}, "ground_state": {"method": "r²SCAN", "program": "dft", "energy_above_hull_meV_per_atom": 0, "magnetic_order": "none"}, "notes_on_the_results": {"notes": ["Without the coupling, neither edge is a threefold level that lies clear of the other bands, so no split-off energy is given."]}, "run_times": {"this_property": ["r²SCAN+SOC single point with band energies (8 atoms, 64 k-points, with a search for the band edges over many further k-points): 2.0 min on 16 vCPUs (Intel Xeon)."]}}